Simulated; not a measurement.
{"formula": "Ba2NiPtO6", "space_group": "Fm-3m", "property": "magnetic moments under pressure", "method": {"name": "r²SCAN+U (U = 2.4 eV on Ni), from cells of slightly less and more volume with the shape and atoms relaxed, at 0 K", "program": "dft", "known_error": "In our tests of r²SCAN on three strongly magnetic metals, the net moment's fall with pressure was within 12% of the measured one in two of them, but three times too small in YFe₂, and in 29 crystals whose d ln m/d ln V was 1 or more, another meta-GGA found no magnetic order in half, and typically differed by a factor of two in the rest."}, "notes": ["The values leave out spin–orbit coupling.", "The remaining notes are on the crystal's structure and ground state.", "The magnetic orders were compared without spin–orbit coupling, which is strong on Pt, and can change which is lowest.", "r²SCAN+U can choose the wrong magnetic order, or give one to a crystal that really has none."], "caution": "The crystal's structure or ground state is in some doubt; see the notes after the results.", "values": {"log_moment_slope_with_log_volume": 0.01, "hydrostatic_bulk_modulus_GPa": 139}, "structure": {"cell": {"a": 8.066}, "sites": [["Ba", "8c", 0.25, 0.25, 0.25], ["Ni", "4a", 0, 0, 0], ["Pt", "4b", 0.5, 0.5, 0.5], ["O", "24e", 0.2567, 0, 0]], "relaxed_in": "r²SCAN+U (U = 2.4 eV on Ni)", "starting_structure": "a calculated one from the Alexandria database"}, "ground_state": {"method": "r²SCAN+U", "program": "dft", "energy_above_hull_meV_per_atom": 64, "magnetic_order": "ferromagnetic"}, "notes_on_the_results": {"notes": ["With 2% less and more volume (steps of 0.02 in ln V), and the shape and atoms relaxed, in the same magnetic order, the pressure changes by +2.91 and −2.65 GPa, which is a bulk modulus of 139 GPa.", "The integral of the spin density's size, which is 0.41 μB per atom, changes by −0.02% when squeezed and by +0.02% when stretched, so d ln m/d ln V is 0.01. The net moment doesn't change.", "The remaining notes are on the crystal's structure and ground state.", "The crystal comes out as a metal with its U, which suits insulators: a U favours moments, and an order of charges or orbitals that would open a gap can be missed."]}, "run_times": {"this_property": ["r²SCAN+U relaxation in a fixed cell, 3 runs (10 atoms, 9×9×9 k-mesh, spin-polarised): from 11 s (1 step) to 31 s (3 steps) on 16 vCPUs (Intel Xeon), summing to 69 s."]}}